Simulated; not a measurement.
{"step": "ScBr* → Sc* + Br*", "covered_by": "N*, 14 in the cell, or 12.1 a nm²", "face": "Al₃Sc(111)", "about": "Part of a network of reactions for the thermal atomic layer deposition of Al3Sc on itself. The slab was cut from the crystal at rev-vdW-DF2's lattice (a = 4.094 Å), and is 7.3 Å thick, with its lowest 50% of atoms held and Al and Sc outermost. In rev-vdW-DF2 it had the lowest surface energy of 9 endings of 5 low-index faces that aren't polar, each in its smallest cell, at chemical potentials midway between those of the film's equilibria with its two neighbouring solids. In rev-vdW-DF2's tests of this slab with Cl, CO and an adatom, a finer k-mesh than the energies' moved an energy of adsorption by up to 0.03 eV (2.3%), a wider cell (where the site was the same) by 0.04 eV (2.8%), and more held layers by 0.11 eV (7.6%), where the percentages are of those energies' mean size.", "method": "Plane-wave PAW DFT in our DFT code. rev-vdW-DF2 made the structures and vibrations, from starts that learned potentials proposed, and r²SCAN+rVV10, optB88-vdW and RPBE are single points on those structures. optB88-vdW is close kin to rev-vdW-DF2, so their agreement shows little. RPBE has no dispersion, so it binds large fragments too weakly, to the slab and to each other. A star marks what is adsorbed. Energies are electronic, with no zero-point energy unless they say so. PET-MAD ran with D3 dispersion. The slab is Al48Sc16, with its lowest 32 atoms held, in a cell of 1.16 nm² by 25 Å, with a dipole correction. Its k-mesh is 2×2 shifted for structures and 3×3 shifted for energies, which are extrapolated from a Gaussian smearing of 0.2 eV. Each energy had a search for lower electronic states. rev-vdW-DF2's also tested for a magnet, and the other methods have spin only where it found one. In a bond or a structure the slab's atoms are marked (s) and the layer's (l), and z is from the slab's highest atom under the layer alone. Atoms count as bonded within 1.22 times the sum of their covalent radii plus 0.1 Å, and hollows of different stacking aren't told apart. Wavenumbers are with the slab held still, so by the reduced mass the stretch of a bond to one of its atoms is too low, by up to about half where that atom is much the lighter. The layer is held still too, so the stretch of a heavy atom's bond to one of its light atoms can be several times too low. The layer's copies are spectators, and whatever the equation names is added to them. Every structure has that same count, which stay whole on the slab but are arranged anew, and its energy is taken against the layer alone, as its own search arranged it, which needn't be the lowest way. What is added can squeeze the spectators into the rest of a small cell, which can cost more than on a wide face at this coverage. Only a metal atom that is added, bare or in a complex, may bond to spectators, and not if one of its ligands is their like. Any other bond to one counts as another species, and so as another step. Whether such a layer would form, or last at a process's temperature, isn't tested here. Each reactant and product is at its lowest found, in a cell of its own with the whole layer.", "the_layer_alone_in_rev-vdW-DF2": {"copies_by_their_bonds": {"N to 2 Al and 1 Sc": 7, "N to 3 Al and 1 Sc": 4, "N to 3 Al and 2 Sc": 2, "N to 3 Al": 1}, "copies_under_a_slab_atom": 6, "it_rebuilds_the_face": "It moves atoms of the slab by up to about 1.8 Å."}, "search": "The learned potential PET-MAD began 18 scans and 40 guesses with the bonds half made, tried tops in 64 further arrangements of the spectators, and refined the lowest. DFT tried 3 of its lowest paths, and a lower one may exist. Moves between sites, of the spectators too, are taken to be faster than the step.", "known_errors": ["Against 15 barriers of small molecules on Ru, Rh, Ir and NiAl, derived from measurements (three are those of functionals that match molecular beams, one of them RPBE), the mean absolute error was 0.41 eV (46% of the mean size) in rev-vdW-DF2, 0.50 (55%) in r²SCAN+rVV10, 0.35 (39%) in optB88-vdW and 0.16 (18%) in RPBE. On average rev-vdW-DF2 put the 7 from the gas 0.56 eV (77%) too low, the 5 splittings on the surface 0.29 eV (31%) too low and the 3 recombinations 0.28 eV (22%) too high. In rev-vdW-DF2, 29 differences between them of over 0.2 eV (0.87 on average) were 58% off, and 86% had the right sign. So rev-vdW-DF2 missed our pass mark (0.2 eV and 25%, with differences under 50% off and 85% right in sign). RPBE met it. Trends between faces are barely tested. No measured case had a halogen, a precursor or a large ligand, or was on Mo or a silicide.", "In all 26 whole reactions that were checked against tabulated enthalpies (of metal halides, carbonyls and RuO₄), all four methods put the way from the gaseous precursor to the film too far uphill, by a mean 1.6 to 1.9 eV a molecule (47% to 57% of the mean size). Their spread doesn't show this error, and how it's shared among the steps is unknown.", "That check is of clean faces. Among spectators only two values were checked, water's binding among O on Ru and CO's barrier to burning among O on Rh (with 0.44 of a layer, against the measured 0.5), and the mean absolute error was 0.18 eV (20% of the mean size) in rev-vdW-DF2, 0.33 (37%) in r²SCAN+rVV10, 0.18 (21%) in optB88-vdW and 0.27 (30%) in RPBE. These are too few for a pass.", "A lower arrangement may exist. A fragment that is no step's reactant has seldom had such a start.", "Of 161 random states and tops on covered faces, a search twice as long from another seed found one lower by over 0.1 eV for 29 (18%), by 1.12 eV at most, and only a higher one for 25. It found one for 1 of the 2 that had none.", "In 14 random cases with no spin in the narrower cells, VASP's r²SCAN+rVV10 gave the saddles' heights over their two ends within 0.008 eV of this program's on average (1.0% of their mean size), and 0.04 eV at worst."], "outcome": "The top is a saddle that was converged on DFT's forces, with a negative curvature along its mode. DFT relaxations from its two sides gave the structures before and after it. Those could stop at 0.05 eV/Å, so either may be a shelf and no true minimum.", "top_above_the_reactants_eV": {"covered": {"rev-vdW-DF2": 0.92, "r²SCAN+rVV10": 0.88, "optB88-vdW": 1.03, "RPBE": 1.13, "range": "0.25 eV, 25% of their mean size (0.15 eV without RPBE)"}, "clean": {"rev-vdW-DF2": 1.0, "r²SCAN+rVV10": 1.15, "optB88-vdW": 1.01, "RPBE": 1.06}}, "top_above_the_products_eV": {"covered": {"rev-vdW-DF2": 0.64, "r²SCAN+rVV10": 0.58, "optB88-vdW": 0.71, "RPBE": 0.94, "range": "0.36 eV, 50% of their mean size (0.13 eV without RPBE)"}, "clean": {"rev-vdW-DF2": 0.08, "r²SCAN+rVV10": 0.12, "optB88-vdW": 0.06, "RPBE": 0.06}}, "reaction_energy_eV": {"covered": {"rev-vdW-DF2": 0.29, "r²SCAN+rVV10": 0.3, "optB88-vdW": 0.32, "RPBE": 0.2, "range": "0.12 eV, 43% of their mean size (0.03 eV without RPBE)", "signs": "agree"}, "clean": {"rev-vdW-DF2": 0.92, "r²SCAN+rVV10": 1.03, "optB88-vdW": 0.96, "RPBE": 1.0}}, "rise_of_the_top_from_the_clean_face_eV": {"rev-vdW-DF2": -2.59, "r²SCAN+rVV10": -2.92, "optB88-vdW": -2.51, "RPBE": -2.43, "range": "0.49 eV, 19% of their mean size (0.41 eV without RPBE)", "signs": "agree"}, "rates": {"about": "By transition-state theory, at kT/h over the highest in free energy of the top and the two sides, with no tunnelling, diffusion or count of equivalent paths. Where two fragments meet, a constant is per site, and is to be multiplied by both coverages. The adsorbate's atoms vibrate harmonically on a rigid slab, with imaginary modes and those under 50 cm⁻¹ raised to that, which understates the entropy of what is loosely bound. They leave out the layer's own vibrations and the entropy of its arrangements.", "°C": [200, 300, 400], "forward": {"rev-vdW-DF2_zero_point_change_to_the_top_eV": -0.01, "rev-vdW-DF2_prefactor_over_the_top_at_300_°C_per_s": "1.5e+12", "log10_rate_constant_per_s": {"rev-vdW-DF2": [2.4, 4.1, 5.3], "r²SCAN+rVV10": [2.9, 4.5, 5.7], "optB88-vdW": [1.3, 3.2, 4.6], "RPBE": [0.2, 2.3, 3.8], "range": [2.7, 2.2, 1.9], "range_without_RPBE": [1.6, 1.3, 1.1]}}, "backward": {"rev-vdW-DF2_zero_point_change_to_the_top_eV": -0.01, "rev-vdW-DF2_prefactor_over_the_top_at_300_°C_per_s": "2.1e+12", "log10_rate_constant_per_s": {"rev-vdW-DF2": [5.6, 6.8, 7.6], "r²SCAN+rVV10": [6.2, 7.3, 8.0], "optB88-vdW": [4.8, 6.2, 7.1], "RPBE": [2.4, 4.1, 5.4], "range": [3.8, 3.2, 2.6], "range_without_RPBE": [1.4, 1.1, 0.9]}}}, "in_rev-vdW-DF2": {"apart": {"ScBr*": "Sc to 3 Al and 1 Sc; Br to 1 Al; Sc to a spectator's N (×3)", "Sc*": "Sc to 3 Al and 1 Sc; Sc to a spectator's N (×3)", "Br*": "Br to 2 Al"}, "along_the_path": {"before": {"eV_against_the_top_on_the_structures_mesh": -0.34, "parting_Sc1–Br2_Å": 2.77, "bonded": "Sc to 3 Al and 1 Sc; Br to 1 Sc; Sc to a spectator's N (×3)"}, "top": {"eV_against_the_top_on_the_structures_mesh": 0.0, "parting_Sc1–Br2_Å": 4.22, "bonded": "Sc to 3 Al and 1 Sc; Br to 1 Al and 1 Sc; Sc to a spectator's N (×3)"}, "after": {"eV_against_the_top_on_the_structures_mesh": -0.1, "parting_Sc1–Br2_Å": 4.74, "bonded": "Sc to 3 Al and 1 Sc; Br to 2 Al and 1 Sc; Sc to a spectator's N (×3)"}}, "at_the_top": {"bonds_to_the_slab_Å": {"Sc1–Al(s)": [2.74, 2.79, 3.37], "Sc1–Sc(s)": [3.02], "Br2–Al(s)": [2.63], "Br2–Sc(s)": [2.75]}, "bader_charge_e": "not given, as its basins were doubtful", "work_function_eV": {"the_layer_alone": 4.31, "with_it": 3.52}, "wavenumbers_cm-1": "41 77 142 236 276 357", "to_the_nearest_spectators_Å": ["Sc1–N(l) 2.01", "Sc1–N(l) 2.02", "Sc1–N(l) 2.10"], "structure_Å": "Sc1 0.00 0.00 0.23; Br2 1.53 3.89 0.84; Sc(s) -2.18 -1.19 -1.49; Al(s) 0.73 -1.39 -2.01; Al(s) -1.00 1.32 -2.01; Al(s) 2.45 1.21 -1.74; Sc(s) 0.52 3.71 -1.72; Al(s) 3.53 3.80 -0.87; N(l) -1.82 0.58 -0.39; N(l) -0.33 -1.84 -0.53; N(l) 0.71 0.52 -1.68"}}, "doubts": ["Some of these results are doubtful; see the notes after them."], "notes_on_the_results": {"doubts": ["ScBr*, with the layer, moves an atom of the slab by about 2.13 Å, so it doesn't simply lie on the face as that was cut.", "Sc*, with the layer, moves an atom of the slab by about 1.9 Å, so it doesn't simply lie on the face as that was cut.", "Br*, with the layer, moves an atom of the slab by about 1.6 Å, so it doesn't simply lie on the face as that was cut.", "In rev-vdW-DF2 1 of 5 starts of Br* didn't stay as they were. The lowest of those moved an atom of the surface by 2.4 Å, 0.54 eV above the given state.", "On a rigid slab the saddle has no imaginary mode, so its lowest one is left out of the rates.", "The top, with the layer, moves an atom of the slab by about 1.74 Å, so it doesn't simply lie on the face as that was cut."]}, "run_times": ["a search for a fragment's layers with the learned potential PET-MAD (84 atoms): 2,096 s on 16 vCPUs (AMD EPYC).", "anneals by molecular dynamics, and relaxations with a learned potential, and not DFT (78 atoms): 78 s on one shared H100.", "relaxations with a learned potential, and not DFT (78 atoms): 1 s on one shared H100.", "rev-vdW-DF2 relaxation of a slab in our DFT code, 5 runs (78 atoms): 49 to 89 s each on 16 vCPUs (AMD EPYC).", "rev-vdW-DF2 single point on a slab in our DFT code, with a search for lower electronic states, 4 runs (78 to 80 atoms): 13 to 330 s each on 16 vCPUs (AMD EPYC, Intel Xeon).", "a search for a fragment's poses with the learned potential PET-MAD (66 atoms): 123 s on 16 vCPUs (AMD EPYC).", "a search for a step's saddles with the learned potential PET-MAD, 2 runs (66 to 80 atoms): 930 to 1,091 s each on 16 vCPUs (AMD EPYC).", "a search for a fragment's poses among spectators with the learned potential PET-MAD (80 atoms): 415 s on 16 vCPUs (Intel Xeon).", "rev-vdW-DF2 search for a saddle and its ends in our DFT code, with the learned potential PET-MAD choosing the steps (80 atoms): 410 s on 16 vCPUs (Intel Xeon).", "r²SCAN+rVV10 single point on a slab in our DFT code, with a search for lower electronic states, 2 runs (78 to 80 atoms): 129 to 238 s each on 16 vCPUs (AMD EPYC, Intel Xeon).", "optB88-vdW single point on a slab in our DFT code, with a search for lower electronic states, 2 runs (78 to 80 atoms): 46 to 77 s each on 16 vCPUs (Intel Xeon).", "RPBE single point on a slab in our DFT code, with a search for lower electronic states, 2 runs (78 to 80 atoms): 22 to 29 s each on 16 vCPUs (AMD EPYC, Intel Xeon).", "rev-vdW-DF2 force constants of an adsorbate by finite differences in our DFT code (80 atoms): 281 s on 16 vCPUs (Intel Xeon)."]}